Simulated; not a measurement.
{"formula": "Ag2Ga2SeS3", "space_group": "C2", "property": "effective masses", "method": {"name": "r²SCAN without spin–orbit coupling or phonons, as the bare bands' conductivity masses, averaged over each edge's carriers at 300 K", "program": "The DFT code and BoltzTraP2 26.3.1", "known_error": "In our tests against HSE06 with spin–orbit coupling, r²SCAN's mean masses were 8% off for the electrons of 12 semiconductors and 13% off for the holes of nine, which were mostly too light."}, "notes": ["A carrier's mass is the harmonic mean over directions.", "The distance to the next band is the least at one k-point, among the states within 0.1 eV of the edge.", "The remaining notes are on the crystal's structure and ground state.", "r²SCAN puts Cu's and Ag's filled d levels too high, so such a compound's gap is typically 0.6 to 1.1 eV too narrow, and can close."], "structure": {"cell": {"a": 11.988, "b": 5.764, "c": 5.876, "beta": 118.56}, "sites": [["Ag", "4c", 0.1349, 0, 0.871], ["Ga", "4c", 0.1261, 0.4826, 0.3805], ["Se", "2a", 0, 0.7102, 0], ["S", "2b", 0, 0.2735, 0.5], ["S", "4c", 0.2489, 0.2325, 0.2919]], "relaxed_in": "r²SCAN", "starting_structure": "a calculated one from the Materials Project"}, "values": {"electron_mass_mₑ": 0.17, "electron_masses_by_direction_mₑ": {"at 23° from the normal to the bc plane": 0.16, "along b": 0.17, "at 23° from c": 0.18}, "electron_density_of_states_mass_mₑ": 0.17, "effective_density_of_conduction_states_at_300_K_per_cm3": 1.7e+18, "conduction_bottom_at": "Γ", "distance_to_the_next_conduction_band_eV": 1.57, "hole_mass_mₑ": 0.85, "hole_masses_by_direction_mₑ": {"at 29° from the normal to the bc plane": 0.48, "along b": 1.2, "at 29° from c": 1.6}, "hole_density_of_states_mass_mₑ": 1.0, "effective_density_of_valence_states_at_300_K_per_cm3": 2.7e+19, "valence_top_at": "Γ", "distance_to_the_next_valence_band_eV": 0.16}, "ground_state": {"method": "r²SCAN", "program": "dft", "energy_above_hull_meV_per_atom": 3, "magnetic_order": "none"}, "run_times": {"this_property": ["r²SCAN single point with band energies (8 atoms, 60 k-points, bands at 86 k-points): 19 s on 4 vCPUs (AMD EPYC).", "r²SCAN single point with band energies, 4 runs (8 atoms, 60 k-points): from 10 s (bands at 280 k-points) to 16 s (bands at 320 k-points) on 16 vCPUs, summing to 53 s.", "BoltzTraP2, band interpolation and Boltzmann transport (8 atoms, 4 bands, 608 irreducible k-points): 7 s on 4 vCPUs (AMD EPYC).", "Together these used 16 vCPU-minutes."]}}